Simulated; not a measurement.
{"formula": "FeU2Se5", "space_group": "C2/c", "property": "magnetic ordering temperature, exchange couplings and magnons", "method": {"name": "r²SCAN linear response, with a classical Monte Carlo", "program": "The DFT code and UppASD 6.0.2", "known_error": "On insulators it came within a fifth of the measured ordering temperature for 10 of 16 in our first test, but within a quarter for only 3 of 11 in a second, where it gave 0.5 to 5 times the measured one."}, "notes": ["The spins are turned slightly, with all the electrons free to relax, and the energy is mapped on E = −Σ J e·e over pairs of unit vectors, so a positive J favours parallel spins.", "The response is on a k-mesh of 90 points, with 172 empty bands and a smearing of 0.05 eV.", "The Curie–Weiss temperature is much rougher than an ordering temperature, and can have the wrong sign where couplings compete.", "For Cr, Mn, Fe and Ni, r²SCAN's couplings are about 1.1 to 1.7 times too strong (judging by Alaei et al., arXiv:2504.15764). Classical spins order too low, which partly hides that in the temperature.", "The remaining notes are on the crystal's structure and ground state.", "A partly filled 5f shell has several states in r²SCAN, and a calculation can end in one that is up to 0.1 eV per atom above the lowest, with another gap and another ranking of the magnetic orders.", "The ground state's moments on uranium are the spins alone, without the orbital moments that spin–orbit coupling brings. The real moments on uranium, and their order, may be quite different, or they may vanish.", "r²SCAN puts the filled 5f levels of uranium too high and the empty ones too low, so the real gap may be much wider than r²SCAN's.", "r²SCAN can choose the wrong magnetic order, or give one to a crystal that really has none."], "caution": "Some of these results are doubtful; see the notes after them.", "values": {"neel_temperature_K": null}, "structure": {"cell": {"a": 15.507, "b": 6.704, "c": 7.316, "beta": 98.13}, "sites": [["Fe", "4c", 0.25, 0.25, 0], ["U", "8f", 0.1062, 0.2178, 0.5876], ["Se", "4e", 0, 0.0785, 0.25], ["Se", "8f", 0.0914, 0.3833, 0.9321], ["Se", "8f", 0.2191, 0.0784, 0.3136]], "relaxed_in": "r²SCAN", "starting_structure": "a calculated one from the Materials Project"}, "ground_state": {"method": "r²SCAN", "program": "dft", "energy_above_hull_meV_per_atom": 12, "magnetic_order": "antiferromagnetic"}, "notes_on_the_results": {"notes": ["Because of the f moments of U, none of the figures below is given as a value.", "In this calculation it is an insulator, with a gap of 0.39 eV. That is judged on a k-mesh, between whose points so narrow a gap may close. Its spins are Fe 3.86 and U 2.13 μB, with what they induce around them. Spin–orbit coupling is left out, and the functional describes the f moments of U badly, so what follows may be far from the truth.", "The chief couplings in meV, each with the first atom's number of such neighbours and how their spins lie: Fe–U −22.1 (2 at 3.50 Å, opposed), −0.6 (2 at 3.95 Å, parallel), +1.7 (2 at 4.30 Å, parallel), +1.7 (2 at 5.47 Å, parallel); U–U +2.6 (1 at 4.45 Å, parallel), +0.8 (2 at 4.68 Å, opposed); Fe–Fe −19.0 (4 at 4.96 Å, opposed). They are chosen by strength, number and nearness, and the strongest left out is Fe–Fe −2.6 (2 at 8.09 Å, opposed).", "All of one atom's couplings add up to: Fe +131, U +26.6 meV. In such a sum each counts as positive where it favours this order. The model fades them out between 7 and 14 Å, and each sum is of the faded ones, though the chief couplings are given whole. In the model, parallel spins lie 52 meV per spin above this order, with the structure held.", "In the model this order is stable against every small turn, so no spiral, canting or other order lies lower.", "In a classical Monte Carlo (UppASD) it orders at 215 K, against 370 K in mean field. The Curie–Weiss temperature is −269 K for these classical spins.", "Magnons, by UppASD's linear spin-wave theory without anisotropy: their band is 65 meV wide, and long waves travel at 12 km/s in the fastest direction and 6.7 in the slowest.", "With the same couplings, quantum spins that all had one S would have mean-field and Curie–Weiss temperatures (S + 1)/S times as large as these classical ones. But the model's moments differ in size, and if the real spins do too, no such factor holds."]}, "run_times": {"this_property": ["r²SCAN single point (16 atoms, 48 k-points, spin-polarised, light settings): 16 s on 16 vCPUs (AMD EPYC).", "r²SCAN single point with exchange couplings (16 atoms, 90 k-points, spin-polarised): 17 min on 32 vCPUs (AMD EPYC).", "UppASD, classical Heisenberg Monte Carlo temperature scan with the model's ground state and spin waves (6 spins and 532 couplings per cell, supercells of some thousands of spins): 38 s on 16 vCPUs (AMD EPYC).", "Together these used 9.1 vCPU-hours."]}}